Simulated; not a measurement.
{"formula": "Y3Rh2Cu", "space_group": "P4/mmm", "property": "optical response and colour of a metal", "method": {"name": "r²SCAN", "program": "dft", "known_error": "In our tests on 21 metals, its reflectance near 633 nm missed the measured one by 4 percentage points in the median, but by 19 to 28 in copper, TiN and AuAl₂, and in an earlier test by 38 in VN."}, "notes": ["The spectrum is that of independent particles, without local fields or spin–orbit coupling. The free electrons' damping isn't calculated, but taken as 0.1 eV. The transitions between bands are smeared by 0.1 eV, and their lifetimes, which would smooth peaks and dips, are left out.", "A reflectance is a flat surface's at normal incidence, and the colour is that of its mirror reflection in daylight. They and ε are means over polarisations. The film is free-standing and has that mean ε, and the sunlight is AM1.5G. The sphere is far smaller than the wavelength, and a value for a range is a mean over photon energy.", "The lowest plasmon is taken as the first energy at which ε₁ rises through zero with an ε₂ under 2, or under 5 if that zero is sharp. The strongest peak of energy loss can lie far higher. Over 8 eV ε₁ often grazes zero, so the plasmon can be many eV wide, and another zero could have counted. Its energy hasn't been tested against measurement."], "caution": "The crystal's structure or ground state is in some doubt; see the notes after the results.", "values": {"unscreened_plasma_energy_of_free_electrons_eV": 4.8, "least_unscreened_plasma_energy_over_polarisations_eV": 4.63, "polarisation_of_plasmon_and_onset": "none, as they are those of the mean ε", "lowest_plasmon_eV": 11.57, "interband_onset_eV": null, "reflectance_percent": {"450 nm": 37, "550 nm": 46, "633 nm": 53, "650 nm": 55}, "permittivity_at_633_nm": {"ε1": -4.7, "ε2": 10}, "interband_ε2": {"0.5 eV": 49, "0.75 eV": 35, "1 eV": 30, "1.25 eV": 22, "1.5 eV": 16, "2 eV": 9.9, "3 eV": 8.5, "5 eV": 10}, "plasmonic_quality_−ε1/ε2_at_633_nm": 0.45, "colour_CIELAB": {"L*": 74, "a*": 4, "b*": 10, "C*": 11}, "sunlight_absorbed_by_an_opaque_piece_percent": 40, "daylight_through_a_10_nm_film_percent": 44, "width_of_hyperbolic_range_eV": 0.0, "absorption_of_a_small_sphere_in_water_um2_per_um3": {"400 to 700 nm": 25, "700 to 1350 nm": 6.2}, "mean_interband_ε2_from_800_to_2500_nm": 29}, "structure": {"cell": {"a": 3.412, "c": 10.446}, "sites": [["Y", "1a", 0, 0, 0], ["Y", "2g", 0, 0, 0.3285], ["Rh", "2h", 0.5, 0.5, 0.1656], ["Cu", "1d", 0.5, 0.5, 0.5]], "relaxed_in": "r²SCAN", "starting_structure": "a calculated one from the Open Quantum Materials Database"}, "ground_state": {"method": "r²SCAN", "program": "dft", "energy_above_hull_meV_per_atom": 24, "magnetic_order": "none"}, "notes_on_the_results": {"notes": ["The free electrons' plasma energy is 4.80 eV (4.9 across c and 4.6 along c). The mean ε₁ first rises through zero at 2.45 eV, but with an ε₂ of 7.8 that is too damped to count as a plasmon. The lowest zero that is sharp, or has little loss, is the plasmon at 11.57 eV.", "Up to 8 eV, the mean ε₂ of the transitions between bands has a local peak of 11 at 4.6 eV. It is already over 1 at 0.3 eV, the lowest energy that is looked at, so no onset is given. A clear window, in which it stays under 1 just above the plasmon, is looked for only where the plasmon lies under 5 eV.", "At 633 nm, by axis, ε is −3.3 + 8.5i across c and −7.3 + 14i along c. Depending on the polarisation, it reflects 50% across c and 61% along c, a contrast of 11 points.", "The absorption of a small sphere of it in water has no strong, clear peak between 0.5 and 5 eV. The sphere's plasmon needs ε₁ near −3.5 and a small ε₂.", "From 2.31 eV to 2.79 eV, ε₁ is negative for one polarisation and positive for another, and that is the widest of several such stretches. But to count as hyperbolic it has to be larger in size than ε₂ in both, and no such range is 0.05 eV wide. Within that stretch it comes nearest at 2.52 eV, where ε is 2.1 + 8.6i across c and −2.3 + 7.1i along c.", "The remaining notes are on the crystal's structure and ground state.", "Another structure of this formula, one from Alexandria in space group P-3m1, lies 8 meV per atom below the crystal."]}, "run_times": {"this_property": ["r²SCAN single point with independent-particle optics (6 atoms, 486 k-points, 106 bands, k·p interpolation between the k-points): 91 s on 4 vCPUs (Intel Xeon)."]}}